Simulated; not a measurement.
{"formula": "YSc3Rh4", "space_group": "R-3m", "property": "relaxed structure and formation energy", "method": {"name": "r²SCAN", "program": "dft", "known_error": "On alloys and other crystals with few anions or none in our tests, it missed measured formation enthalpies by 0.05 eV per atom and volumes by 1.5% on average. Its competing phases and elements may have used any of our builds. Put on one zero, their energies agreed within 0.13 meV per atom in nine of ten, but about one magnetic run in fifty ended in another state."}, "notes": ["A learned potential took the relaxation's first steps, and DFT finished it. No distortion of lower symmetry was looked for, except any that an order of spins or orbitals brings, so the crystal may be unstable against one.", "The hull is built from a list of measured and predicted phases of these elements, in the same method. Most of those were relaxed by a learned potential and then loosely by DFT, which in a few left the potential's cell as it was.", "In our tests the cohesive energies of 22 transition metals missed by 0.4 eV per atom on average, and a compound carries its elements' errors in proportion.", "The states at the Fermi level are averaged over about 0.1 eV.", "A label such as Sc1 counts that element's sites, in the structure's order.", "The formation energy is relative to hcp Y (ferromagnetic in r²SCAN, unlike the real metal; the moments lower that metal by about 40 meV per Y atom), hcp Sc (ferromagnetic in r²SCAN, unlike the real metal; the moments lower that metal by about 40 meV per Sc atom) and fcc Rh.", "Our list of phases has no other structure of this formula, so none was compared."], "values": {"formation_energy_eV_per_atom": -0.998, "energy_above_hull_meV_per_atom": 26, "cohesive_energy_eV_per_atom": 5.74, "band_gap_eV": 0.0, "states_at_fermi_level_per_eV_per_atom": 0.32, "unenhanced_sommerfeld_coefficient_mJ_per_K2_per_mol_of_atoms": 0.75, "density_g_per_cm3": 7.58, "volume_Å3_per_atom": 17.4, "magnetic_order": "none", "dimensions_of_bonding": 3, "is_polar": false, "nearest_neighbours_Å": {"Sc–Rh": 2.72, "Y–Rh": 2.85}, "neighbours": {"Y": "8 Rh (6 at 2.85 and 2 at 2.90 Å) and 6 Sc at 3.30 Å", "Sc1": "8 Rh (2 at 2.76 and 6 at 2.81 Å) and 6 Sc at 3.23 Å", "Sc2": "8 Rh (1 at 2.72, 6 at 2.82 and 1 at 2.98 Å), 3 Sc at 3.23 Å and 3 Y at 3.30 Å", "Rh1": "7 Sc (1 at 2.72, 3 at 2.81 and 3 at 2.82 Å), 1 Y at 2.90 Å and 6 Rh (3 at 3.20 and 3 at 3.25 Å)", "Rh2": "5 Sc (1 at 2.76, 3 at 2.82 and 1 at 2.98 Å), 3 Y at 2.85 Å and 6 Rh (3 at 3.25 and 3 at 3.36 Å)"}, "lowest_mixture_of_other_formulas": [{"formula": "ScRh", "space_group": "Pm-3m", "share_of_atoms": 0.75, "formation_energy_eV_per_atom": -1.075, "structure_is_from": "the Materials Project"}, {"formula": "YRh", "space_group": "Pm-3m", "share_of_atoms": 0.25, "formation_energy_eV_per_atom": -0.874, "structure_is_from": "the Materials Project"}], "energy_above_that_mixture_meV_per_atom": 26}, "structure": {"cell": {"a": 4.609, "c": 22.706}, "sites": [["Y", "3a", 0, 0, 0], ["Sc", "3b", 0, 0, 0.5], ["Sc", "6c", 0, 0, 0.2471], ["Rh", "6c", 0, 0, 0.1275], ["Rh", "6c", 0, 0, 0.3785]], "relaxed_in": "r²SCAN", "before_relaxation": {"source": "a calculated one from the Alexandria database", "space_group": "R-3m", "cell": {"a": 4.64, "c": 22.813}, "sites": [["Y", "3a", 0, 0, 0], ["Sc", "3b", 0, 0, 0.5], ["Sc", "6c", 0, 0, 0.2473], ["Rh", "6c", 0, 0, 0.1275], ["Rh", "6c", 0, 0, 0.3785]]}}, "notes_on_the_results": {"notes": ["The relaxed crystal is itself among the listed phases, one from Alexandria.", "No lower state came from starting with parallel spins."]}, "run_times": {"relaxation_and_ground_state": ["The learned potential PET-MAD, first guess at the structure, which DFT may not use (8 atoms): 11 s on 4 vCPUs (AMD EPYC).", "r²SCAN single point, 5 runs (8 atoms): from 7 s (256 k-points, light settings) to 17 s (784 k-points) on 4 vCPUs (AMD EPYC), summing to 58 s.", "r²SCAN relaxation (8 atoms, 256 k-points, 4 steps): 15 s on 4 vCPUs (AMD EPYC).", "r²SCAN single point with band energies (8 atoms, 392 k-points, bands at 154 k-points): 24 s on 4 vCPUs (AMD EPYC).", "Together these used 7.2 vCPU-minutes."]}}